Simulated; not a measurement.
{"formula": "CmVO3", "space_group": "Pnma", "property": "relaxed structure and formation energy", "method": {"name": "r²SCAN+U (U = 1 eV on V)", "program": "dft", "known_error": "On oxides and halides with a U in our tests, it missed measured formation enthalpies by 0.03 eV per atom and volumes by 1% on average."}, "notes": ["DFT took every step of the relaxation. No distortion of lower symmetry was looked for, except any that an order of spins or orbitals brings, so the crystal may be unstable against one.", "The values with spin–orbit coupling rest on a further run, with no atom moved and the spins started along c. All the others leave it out. With Pa to Cm we haven't tested the coupling's effect on the formation energy against measurement, and it can differ much between functionals and between programs.", "The hull is built from a list of measured and predicted phases of these elements, in the same method. Most of those were relaxed by a learned potential and then loosely by DFT, which in a few left the potential's cell as it was.", "The energies of the metals with a U, and of O₂, F₂ and Cl₂, each have a shift that is fitted to measured formation enthalpies.", "The density takes Cm's mass number as 247.", "A label such as O1 counts that element's sites, in the structure's order.", "Rough estimates, from structures that learned potentials relaxed, put some other structures of this formula higher, and DFT didn't calculate them.", "Nearly all the compounds of Cm from which the hull is built are copies of like elements' compounds, so a missing competing phase is likelier than usual.", "Curium has no stable isotope, so this crystal is radioactive.", "In our tests on oxides, the gap in r²SCAN with a U missed measured ones by 0.5 eV on average, and was about as often too wide as too narrow.", "r²SCAN+U can choose the wrong magnetic order, or give one to a crystal that really has none."], "caution": "Some of these results are doubtful; see the notes after them.", "values": {"formation_energy_eV_per_atom": -3.138, "energy_above_hull_meV_per_atom": 0, "band_gap_eV": 0.76, "gap_is_direct": false, "least_direct_gap_eV": 0.85, "density_g_per_cm3": 9.72, "volume_Å3_per_atom": 11.83, "magnetic_order": "ferrimagnetic", "kind_of_order_is_decided_in_this_method": true, "net_moment_μB_per_formula_unit": 5.0, "formation_energy_with_spin_orbit_eV_per_atom": -3.122, "band_gap_with_spin_orbit_eV": 0.77, "dimensions_of_bonding": 3, "is_polar": false, "nearest_neighbours_Å": {"V–O": 1.99, "Cm–O": 2.33}, "neighbours": {"Cm": "8 O at 2.33 to 2.70 Å [1 more O at 3.18 Å]", "V": "6 O (4 at 1.99 and 2 at 2.09 Å) [VO₆ octahedron]", "O1": "2 V at 1.99 Å (148° apart) and 2 Cm at 2.33 and 2.41 Å", "O2": "2 V at 1.99 and 2.09 Å (149° apart) and 3 Cm (1 at 2.36, 1 at 2.56 and 1 at 2.70 Å)"}, "shortest_distances_of_other_pairs_Å": {"Cm–V": 3.15, "Cm–Cm": 3.82, "V–V": 3.83}, "lowest_mixture_of_other_formulas": [{"formula": "Cm2O3", "space_group": "Ia-3", "share_of_atoms": 0.5, "formation_energy_eV_per_atom": -3.588, "structure_is_by_analogy": true}, {"formula": "V2O3", "space_group": "C2/c", "share_of_atoms": 0.5, "formation_energy_eV_per_atom": -2.517, "structure_is_from": "the Materials Project"}], "energy_above_that_mixture_meV_per_atom": -85}, "structure": {"cell": {"a": 5.714, "b": 7.664, "c": 5.402}, "sites": [["Cm", "4c", 0.0624, 0.25, 0.4841], ["V", "4a", 0, 0, 0], ["O", "4c", 0.4698, 0.25, 0.5963], ["O", "8d", 0.196, 0.5494, 0.7043]], "relaxed_in": "r²SCAN+U (U = 1 eV on V)", "before_relaxation": {"source": "a guess, made by putting other elements into another crystal's structure, with its cell estimated from like compounds, by learned potentials and a fit to DFT's volumes", "space_group": "Pnma", "cell": {"a": 5.702, "b": 7.554, "c": 5.368}, "sites": [["Cm", "4c", 0.0549, 0.25, 0.4871], ["V", "4a", 0, 0, 0], ["O", "4c", 0.471, 0.25, 0.5898], ["O", "8d", 0.1999, 0.546, 0.7078]]}}, "notes_on_the_results": {"notes": ["Through its 8 O, Cm shares faces with 2 V, edges with 4 Cm and 4 V, and corners with 6 Cm and 2 V. Through its 6 O, V shares faces with 2 Cm, edges with 4 Cm, and corners with 2 Cm and 6 V (V–O–V 148 to 149°).", "The formation energy is relative to antiferromagnetic distorted double hcp Cm, V's fitted energy and O₂'s fitted energy.", "The relaxed crystal is itself among the listed phases, one built by analogy with a form of NdVO₃.", "Occupations of the d shells' natural orbitals, out of 1 for each spin, with U = 1 eV on V: V, majority 0.98, 0.95, 0.29, 0.22, 0.17 and minority 0.23, 0.19, 0.11, 0.09, 0.07.", "The electrons with a U may settle in several states, and this is the lowest that a search found in this cell.", "The band gap is indirect, from Γ to a point near k = (0, 0, 0.44). Both edges of the gap belong to the minority spin. The least direct gap within one spin lies at Γ. Here k is in the reciprocal axes of the conventional cell."]}, "run_times": {"relaxation_and_ground_state": ["r²SCAN+U single point, 9 runs (20 atoms, spin-polarised): from 35 s (24 k-points, light settings) to 1.7 min (36 k-points) on 4 vCPUs (Intel Xeon), summing to 10 min.", "r²SCAN+U single point, 36 runs (spin-polarised): from 15 s to 1.8 min (both of those: 20 atoms, 72 k-points, light settings) on 16 vCPUs, summing to 32 min.", "r²SCAN+U search for the lowest filling of the orbitals, 2 runs (20 atoms, 18 k-points, spin-polarised, light settings): 32 s to 3.4 min each on 4 vCPUs (Intel Xeon).", "r²SCAN+U relaxation, 2 runs (20 atoms, spin-polarised): 3.0 min (72 k-points, 6 steps) and 3.3 min (90 k-points, 7 steps) on 16 vCPUs (Intel Xeon).", "r²SCAN+U single point with band energies, 4 runs (20 atoms, spin-polarised): from 56 s (180 k-points, bands at 6 k-points) to 1.7 min (180 k-points, bands at 116 k-points) on 16 vCPUs (Intel Xeon), summing to 4.5 min.", "r²SCAN+U+SOC single point with band energies (20 atoms, 72 k-points, bands at 19 k-points): 7.8 min on 16 vCPUs (Intel Xeon).", "Together these used 14 vCPU-hours."]}}